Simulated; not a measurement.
{"material": "amorphous Hf₄₉Si₂₆La₂₅ oxide", "family": "amorphous high-κ oxides", "design": {"base": "Hf", "second": "Si", "second_percent": 26, "third": "La", "third_percent": 25, "fourth": null, "fourth_percent": 0, "nitrogen": 0}, "nominal_atomic_percent": {"Hf": 17.04, "La": 8.7, "O": 65.22, "Si": 9.04}, "method": "One cell of this glass, which learned potentials quenched from the melt and DFT then relaxed. One cell's values scatter about the glass's. Springs kept the hot anions from pairing. So fast a quench leaves more disorder than a real glass has, and the composition may really crystallise or unmix. VASP then calculated the cells in r²SCAN+rVV10 at one k-point, without spin. A learned potential proposes how the ions follow a strain or a field, and directions in which it slides are pinned. That can leave one cell's modulus a fifth too high. The moduli are Voigt's averages, an upper bound. Neighbours are counted within 1.32 times the cation's usual distance to its three nearest anions, and their means are over the cations. The mean bond length averages each kind of bond's median. The formation energy is from the elements' crystals and molecules, with no correction. The electrons' responses are plain r²SCAN's. The spectrum is of independent electrons on a finer mesh, with the empty bands raised by HSE06's shift. Tauc's line is fitted where α is 30,000 to 200,000 per cm, and no gap is given where it ends well below the cells' lowest transitions. The index is at 633 nm, from ε∞ in a finite field, with that spectrum's dispersion.", "check_against_measurements": {"summary": "Against measurements on dense films and bulk glasses of oxides and oxynitrides, this method's mean error, and its root-mean-square error in a change, were: density 1% low and 5% (45 cases); Young's modulus 18% low and 21% (29 cases); index 1% high and 3% (34 cases); dielectric constant κ 3% low and 37% (76 cases); Tauc gap 13% low and 23% (31 cases, and 1 with no value). Over amorphous materials of all sorts, they were 1% high and 2% for 50 bond lengths, and 1% high and 13% for 53 coordination numbers. No formation energy or thermal conductivity was compared.", "properties": {"density": {"bar": "met", "least_change_taken_as_resolved": "12%"}, "Young's modulus": {"bar": "missed, with an error in a change of 21% (23% among films), against a bar of 11% and 64% for predicting no change", "least_change_taken_as_resolved": "26%"}, "refractive index": {"bar": "missed, with an error in a change of 4.1% among films, against a bar of 3.5% and 19% for predicting no change", "least_change_taken_as_resolved": "7%"}, "dielectric constant κ": {"bar": "missed, with an error in a change of 37% (45% among films), against a bar of 15% and 90% for predicting no change", "least_change_taken_as_resolved": "57%"}, "Tauc gap": {"bar": "missed, with an error in a change of 23%, against a bar of 9% and 39% for predicting no change", "least_change_taken_as_resolved": "26%"}, "mean bond length": {"bar": "missed, with an error in a change of 2.7% among films, against a bar of 2% and 22% for predicting no change", "least_change_taken_as_resolved": "4%"}, "mean coordination number": {"bar": "missed, with an error in a change of 13% (15% among films), against a bar of 10% and 69% for predicting no change", "least_change_taken_as_resolved": "17%"}}}, "atoms_in_the_cell": {"Hf": 17, "La": 8, "O": 64, "Si": 9}, "density_g_per_cm3": 6.819, "youngs_modulus_gpa": 107.959, "mean_coordination": 5.824, "mean_bond_length_angstrom": 2.124, "formation_energy_ev_per_atom": -3.558, "static_dielectric_constant": 15.949, "refractive_index": 1.929, "tauc_gap_ev": 5.939, "bulk_modulus_gpa": 106.079, "shear_modulus_gpa": 40.574, "electronic_dielectric_constant": 3.631, "hse06_gap_between_levels_at_gamma_ev": 5.66, "failures": [], "structure_from_the_learned_potential": {"cubic_cell_side_angstrom": 11.008, "positions_angstrom": {"Hf": [[1.298, 6.866, 5.918], [3.893, 7.883, 8.684], [0.959, 10.272, 4.547], [6.178, 8.886, 10.538], [4.2, 10.668, 6.056], [6.808, 2.258, 6.675], [1.634, 2.113, 10.078], [4.702, 3.22, 9.708], [9.866, 7.433, 3.096], [4.342, 6.365, 0.558], [6.673, 7.906, 6.577], [8.069, 10.486, 8.146], [4.356, 5.314, 3.96], [9.71, 2.187, 8.22], [9.601, 0.086, 2.408], [9.989, 8.358, 10.815], [3.154, 2.963, 1.821]], "La": [[10.116, 4.504, 5.515], [5.93, 9.345, 3.059], [7.557, 5.668, 10.015], [1.234, 5.608, 9.111], [7.588, 3.231, 2.297], [0.926, 9.831, 8.067], [2.462, 2.803, 6.523], [2.31, 9.908, 0.49]], "O": [[2.522, 1.314, 0.844], [2.55, 6.53, 4.29], [1.291, 3.213, 2.483], [4.363, 4.609, 5.864], [3.499, 9.547, 7.521], [5.576, 7.834, 1.205], [4.958, 1.351, 6.749], [10.367, 7.109, 1.29], [5.857, 10.49, 0.951], [9.969, 10.117, 0.782], [9.937, 0.225, 7.917], [4.651, 7.355, 3.632], [7.594, 0.351, 6.167], [3.243, 2.1, 8.842], [10.181, 1.971, 10.306], [5.976, 1.874, 10.586], [8.052, 10.423, 3.655], [5.081, 6.684, 7.293], [10.076, 0.002, 5.074], [7.805, 7.53, 3.24], [6.863, 6.279, 5.342], [4.756, 0.415, 4.093], [7.655, 1.5, 8.367], [6.202, 5.21, 3.088], [10.911, 6.476, 4.426], [2.191, 7.291, 7.696], [1.319, 4.91, 6.461], [7.924, 1.044, 1.347], [6.011, 3.977, 7.865], [0.516, 4.015, 10.708], [7.985, 6.75, 7.818], [0.637, 0.656, 2.963], [5.547, 9.196, 5.504], [9.501, 8.834, 8.587], [3.708, 5.001, 2.108], [10.529, 6.668, 7.088], [8.865, 4.142, 0.622], [2.634, 9.241, 3.761], [0.497, 2.668, 4.895], [5.533, 4.726, 10.91], [0.86, 8.61, 10.11], [6.473, 9.101, 8.249], [7.461, 10.621, 10.116], [10.57, 9.268, 3.23], [5.509, 7.064, 9.803], [1.449, 0.185, 9.763], [0.686, 2.668, 8.13], [4.112, 9.267, 10.15], [9.291, 4.025, 9.139], [2.856, 7.644, 1.709], [2.258, 0.325, 5.737], [3.709, 2.99, 4.039], [6.381, 2.539, 4.601], [9.749, 2.201, 2.906], [3.121, 3.603, 10.901], [9.963, 6.567, 9.572], [7.957, 7.92, 10.779], [8.694, 5.154, 3.643], [0.78, 8.834, 5.867], [8.732, 3.001, 6.551], [2.988, 6.696, 10.158], [8.373, 9.045, 6.054], [3.671, 4.671, 8.374], [5.202, 2.299, 2.235]], "Si": [[4.838, 5.059, 7.332], [6.791, 0.635, 0.235], [9.482, 7.241, 8.155], [5.03, 1.989, 3.834], [0.337, 2.261, 3.342], [7.367, 6.067, 3.842], [9.966, 3.574, 10.593], [3.078, 7.755, 3.29], [8.574, 10.449, 5.219]]}}, "structure_relaxed_by_dft": {"cubic_cell_side_angstrom": 10.971, "positions_angstrom": {"Hf": [[1.295, 6.845, 5.898], [3.859, 7.843, 8.671], [0.96, 10.238, 4.526], [6.154, 8.859, 10.493], [4.183, 10.631, 6.045], [6.787, 2.269, 6.653], [1.634, 2.115, 10.047], [4.693, 3.216, 9.68], [9.838, 7.377, 3.073], [4.326, 6.343, 0.568], [6.638, 7.876, 6.554], [8.04, 10.441, 8.105], [4.35, 5.281, 3.956], [9.665, 2.174, 8.21], [9.576, 0.085, 2.403], [9.951, 8.326, 10.761], [3.148, 2.963, 1.816]], "La": [[10.097, 4.474, 5.478], [5.907, 9.319, 3.043], [7.519, 5.632, 9.97], [1.228, 5.561, 9.074], [7.545, 3.217, 2.28], [0.928, 9.792, 8.037], [2.459, 2.782, 6.5], [2.27, 9.891, 0.502]], "O": [[2.513, 1.308, 0.849], [2.57, 6.5, 4.295], [1.284, 3.216, 2.461], [4.385, 4.56, 5.852], [3.485, 9.518, 7.514], [5.566, 7.808, 1.202], [4.93, 1.37, 6.712], [10.351, 7.078, 1.268], [5.827, 10.462, 0.939], [9.958, 10.077, 0.778], [9.904, 0.221, 7.871], [4.656, 7.325, 3.622], [7.558, 0.368, 6.136], [3.244, 2.085, 8.817], [10.114, 1.96, 10.295], [5.978, 1.879, 10.552], [8.014, 10.386, 3.634], [5.042, 6.672, 7.263], [10.039, 0.025, 5.032], [7.769, 7.537, 3.221], [6.821, 6.248, 5.316], [4.718, 0.407, 4.077], [7.62, 1.495, 8.338], [6.182, 5.199, 3.046], [10.913, 6.449, 4.389], [2.157, 7.281, 7.678], [1.319, 4.893, 6.443], [7.914, 1.03, 1.345], [6.013, 3.991, 7.879], [0.515, 3.991, 10.696], [7.938, 6.721, 7.785], [0.653, 0.651, 2.938], [5.521, 9.165, 5.485], [9.464, 8.793, 8.552], [3.687, 4.984, 2.108], [10.473, 6.631, 7.026], [8.822, 4.156, 0.632], [2.64, 9.215, 3.754], [0.515, 2.641, 4.882], [5.526, 4.697, 10.905], [0.866, 8.573, 10.066], [6.436, 9.066, 8.227], [7.449, 10.582, 10.078], [10.536, 9.222, 3.225], [5.48, 7.029, 9.771], [1.428, 0.193, 9.736], [0.682, 2.673, 8.116], [4.083, 9.224, 10.133], [9.268, 4.022, 9.114], [2.86, 7.62, 1.704], [2.238, 0.325, 5.746], [3.69, 2.977, 4.029], [6.371, 2.529, 4.574], [9.714, 2.203, 2.903], [3.104, 3.595, 10.859], [9.935, 6.534, 9.527], [7.927, 7.881, 10.739], [8.68, 5.179, 3.612], [0.766, 8.804, 5.839], [8.706, 3.006, 6.538], [2.967, 6.649, 10.132], [8.339, 9.03, 6.053], [3.652, 4.66, 8.355], [5.186, 2.287, 2.219]], "Si": [[4.827, 5.045, 7.32], [6.78, 0.632, 0.232], [9.443, 7.201, 8.111], [5.013, 1.978, 3.821], [0.343, 2.252, 3.321], [7.332, 6.069, 3.81], [9.924, 3.569, 10.577], [3.083, 7.724, 3.287], [8.54, 10.425, 5.195]]}}, "run_times": ["melt and quench on the learned potential PET-MAD-S 1.6 (with VASP's single points, to correct its pressure), 6 runs (98 to 103 atoms): 5,070 to 8,109 s each on 4 vCPUs (AMD EPYC).", "r²SCAN+rVV10 relaxation in VASP, 6 runs (98 to 103 atoms): 339 to 1,768 s each on 16 vCPUs (AMD EPYC, Intel Xeon).", "r²SCAN response to a field in VASP, 4 runs (98 to 103 atoms): 2,153 to 2,302 s each on 16 vCPUs (AMD EPYC).", "r²SCAN+rVV10 force constants in VASP, 4 runs (98 to 103 atoms): 996 to 1,508 s each on 16 vCPUs (AMD EPYC).", "r²SCAN+rVV10 elastic constants in VASP, 6 runs (98 to 103 atoms): 1,143 to 2,001 s each on 16 vCPUs (AMD EPYC, Intel Xeon).", "HSE06 levels in VASP, 4 runs (98 to 103 atoms): 306 to 403 s each on 16 vCPUs (AMD EPYC).", "r²SCAN optical spectrum in VASP, 4 runs (98 to 103 atoms): 802 to 1,250 s each on 16 vCPUs (AMD EPYC, Intel Xeon)."]}